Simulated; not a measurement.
{"formula": "Ra2YbNbO6", "space_group": "Fm-3m", "property": "effective masses", "method": {"name": "r²SCAN without spin–orbit coupling or phonons, as the bare bands' conductivity masses, averaged over each edge's carriers at 300 K", "program": "The DFT code and BoltzTraP2 26.3.1", "known_error": "We have no test on magnets or on bands as narrow as its electrons', whose masses depend strongly on the functional, and whose real carriers often hop as small polarons."}, "notes": ["The distance to the next band is the least at one k-point, among the states within 0.1 eV of the edge.", "The masses are averaged over magnetic domains.", "A density-of-states mass is that of one band with both spins which would hold as many carriers.", "Spin–orbit coupling on its heavy atoms can change the masses markedly.", "The moments are held in their order, which a real crystal may have lost at 300 K. Another order, even of nearly the same energy, can halve or double a heavy mass.", "The remaining notes are on the crystal's structure and ground state.", "Nearly all the compounds of Ra from which the hull is built are copies of like elements' compounds, so a missing competing phase is likelier than usual.", "r²SCAN binds trivalent Yb too weakly, by about 0.6 eV for each Yb atom beyond its usual error, and divalent YbCl₂ by 0.4, in our tests against measurement. It also puts Yb's filled 4f levels too high, which narrows the gap of a compound of divalent Yb or closes it.", "Beside the open 4f shell of trivalent Ce, Eu or Yb, the gap in r²SCAN usually opens at the 4f levels, and was 4 to 8 times too narrow in our tests on five oxides.", "With spin–orbit coupling a gap in r²SCAN is usually too narrow, so it needn't be nearer the real one than the gap without.", "r²SCAN can choose the wrong magnetic order, or give one to a crystal that really has none."], "caution": "Some of these results are doubtful; see the notes after them.", "values": {"electron_mass_mₑ": 14, "electron_density_of_states_mass_mₑ": 7.6, "effective_density_of_conduction_states_at_300_K_per_cm3": 5.3e+20, "conduction_bottom_at": "L", "distance_to_the_next_conduction_band_of_its_spin_eV": 2.3, "distance_to_the_conduction_bottom_of_the_other_spin_eV": 2.26, "hole_mass_mₑ": 2.8, "hole_density_of_states_mass_mₑ": 3.0, "effective_density_of_valence_states_at_300_K_per_cm3": 1.3e+20, "valence_top_at": "Γ", "distance_to_the_next_valence_band_of_its_spin_eV": 0.0, "distance_to_the_valence_top_of_the_other_spin_eV": 0.33}, "structure": {"cell": {"a": 8.485}, "sites": [["Ra", "8c", 0.25, 0.25, 0.25], ["Yb", "4a", 0, 0, 0], ["Nb", "4b", 0.5, 0.5, 0.5], ["O", "24e", 0.2632, 0, 0]], "relaxed_in": "r²SCAN", "starting_structure": "a guess, made by putting other elements into another crystal's structure, with its cell estimated from like compounds, by learned potentials and a fit to DFT's volumes"}, "ground_state": {"method": "r²SCAN", "program": "dft", "energy_above_hull_meV_per_atom": 0, "magnetic_order": "ferromagnetic", "kind_of_order_is_decided_in_this_method": false}, "notes_on_the_results": {"notes": ["Two bands of one spin meet at the valence top, to within 5 meV.", "HSE06 leaves no gap, so the real crystal may be a semimetal without these band edges.", "The remaining notes are on the crystal's structure and ground state.", "The magnetic order is undecided, since the lowest states are too close to rank with confidence."]}, "run_times": {"this_property": ["r²SCAN single point with band energies, 5 runs (10 atoms, 7×7×7 k-mesh, spin-polarised): from 26 s (bands at 44 k-points) to 66 s (bands at 320 k-points) on 16 vCPUs, summing to 3.0 min.", "r²SCAN single point with band energies (10 atoms, 7×7×7 k-mesh, bands at 10 k-points, spin-polarised): 1.9 min on 4 vCPUs (Intel Xeon).", "BoltzTraP2, band interpolation and Boltzmann transport (10 atoms, 12 bands, 300 irreducible k-points): 25 s on 4 vCPUs (AMD EPYC).", "Together these used 58 vCPU-minutes."]}}